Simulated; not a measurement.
{"property": "XPS core-level shifts at a defect", "host": "β-Si₃N₄", "formula": "Si3N4", "space_group": "P6_3/m", "defect": "C on a site of N next to C on a site of Si", "symbol": "C_N–C_Si(+3)", "charge": 3, "series": ["Core-level shifts of the host's atoms around a guest on a site of N next to C on a site of Si in β-Si₃N₄"], "method": "Every value is calculated by DFT, and not measured, in the plane-wave PAW program VASP 6.6.1. The cell has 168 sites, on a lattice from r²SCAN in our DFT code, with one mean-value k-point, a cutoff of 410 eV and the PAW files C, N and Si_GW. The start is the lowest state of this charge in an earlier search of many sites, shapes and spins, in r²SCAN and HSE06. Its relaxation is in the meta-GGA r²SCAN, as a closed shell. That state's bonds, charges and core levels are used to choose at most three atoms, within 5.5 Å of the defect. On that structure, r²SCAN, the screened hybrid HSE06 and the GGA PBEsol give each one's binding energy as the difference of two total energies (ΔSCF), without and with a whole core hole. Its electron leaves the cell, the valence electrons relax, and the atoms and the other core electrons are held. The hole has no spin, and there is no spin–orbit coupling. Such an energy holds a constant of the PAW file, so only its shift is given, from a reference in the same supercell. Our own code aligns each cell with the perfect one by its far atoms' core levels, and takes out the potential of a charged defect's images, as Kumagai and Oba's point charges (Phys. Rev. B 89, 195205) in the crystal's calculated static permittivity. Bader charges are from critic2, with the smooth valence density summed in the whole density's basins, so they can differ from all-electron ones. The warm-ups start from neutral atoms' density, which in a charged cell draws a harmless warning from VASP's mixer (BRMIX).", "definitions": "A positive shift is to a higher binding energy. It's that between two peaks of one sample, with one Fermi level, in the limit of few defects. A defect that moves the Fermi level also moves all the peaks together, which isn't counted. A charged defect's own potential is counted, with no screening by free carriers or by a nearby defect of the other sign. The initial-state part is from the Kohn–Sham core level in the ground state, and the screening part is the rest, which is negative where the electrons screen the hole better than at the reference. The final state is the one that an SCF with a closed shell reached, and there are no satellites, widths or intensities. Few atoms lie beside a dilute defect, so a shift doesn't show that its peak could be seen. A small v is a vacancy.", "lab_check": "This method missed its lab check, whose mark was a mean miss of 25%. On 36 shifts of a host's atom with one or two known bonds changed, r²SCAN's mean miss was 0.63 eV, or 56% of the measured shifts' mean size (59% in HSE06 and 52% in PBEsol). Of the 34 that were measured at 0.3 eV or more, it gave 33 the right sign and 1 almost no shift, but it gave the smaller shift of Si–H in silicon the wrong sign. All are lines of O, C, Si, Ge or As, so no metal's line was checked, and none was measured at a lone defect in a bulk crystal. They are of the same bond at a surface, at an interface or in a film, where its strain, screening and charge differ. Our shift was too large in 13 of the 14 where our defect was charged (mostly O–H), and too small in 15 of the 22 where it was neutral. On 6 shifts between two forms of a guest, mostly in heavily doped or implanted samples, r²SCAN's mean miss was 2.55 eV (89%), with every sign right. Most of that miss is from two shifts in SiO₂ between forms of opposite charge, which it made about 2.5 times too large.", "known_error": "In our tests in r²SCAN, a cell about twice as large moved 35 shifts at 16 charged defects by a mean 0.02 eV (1.5% of their mean size) and at most 0.08, and 12 shifts at 6 neutral ones by a mean 0.04 eV (6%) and at most 0.15, at a deep defect in silicon. A cutoff of 600 eV with harder PAW files for the light elements moved 20 shifts by a mean 0.01 eV (0.7%). Like atoms' core levels in the perfect cells differ by up to 0.04 eV, and mostly by under 0.01, so a shift of under 0.1 eV means little. Searching 61 defects again, with three times the random moves, found a lower state at 7 of their 183 stable charges (4%).", "lines": [{"line": "C 1s", "atom": "C1", "which": "the defect's own C", "neighbours_in_r²SCAN": "2 N at 1.35 to 1.36 Å and 1 C at 1.46 Å", "Bader_charge_in_r²SCAN_e": 1.19, "against": "the line of C_Si(0) in the same crystal", "no_value": {"r²SCAN": "With the core hole, the far atoms feel about half of the usual charge or less, by a rough test of ours. So unless a filled defect level is only polarised, the valence band may have given the defect much of an electron, leaving a hole spread over the cell, whose energy this cell can't give."}}, {"line": "C 1s", "atom": "C2", "which": "the defect's own C", "neighbours_in_r²SCAN": "1 N at 1.32 Å, 1 C at 1.46 Å and 1 Si at 2.14 Å", "Bader_charge_in_r²SCAN_e": 0.26, "against": "the line of C_Si(0) in the same crystal", "no_value": {"r²SCAN": "With the core hole, the far atoms feel about half of the usual charge or less, by a rough test of ours. So unless a filled defect level is only polarised, the valence band may have given the defect much of an electron, leaving a hole spread over the cell, whose energy this cell can't give."}}, {"line": "N 1s", "atom": "N3", "which": "the N whose bonds the defect changes most, or one of several such, which is on or near a site of its own, 1.3 Å from the nearest part of the defect", "neighbours_in_r²SCAN": "1 C at 1.32 Å and 2 Si at 1.78 to 1.95 Å", "Bader_charge_in_r²SCAN_e": -1.76, "against": "the line of N on the same kind of site in the perfect crystal", "note": "With the hole the lowest empty level lies only 0.08 eV in r²SCAN above the highest filled one, at this k-point, and the far atoms feel only part of the charge that they do of a hole in the perfect crystal (53% in r²SCAN). So some charge may have fallen towards that hole, or another final state may lie close by, and this shift is less sure.", "shift_eV": {"r²SCAN": 3.42, "HSE06": 3.67}, "shift_from_the_mean_line_of_all_its_sites_eV": {"r²SCAN": 3.52, "HSE06": 3.77}, "no_value": {"PBEsol": "With the core hole, the far atoms feel about half of the usual charge or less, by a rough test of ours. So unless a filled defect level is only polarised, the valence band may have given the defect much of an electron, leaving a hole spread over the cell, whose energy this cell can't give."}, "agreement_between_methods": "The two methods agree on the sign. They span 0.25 eV, or 7% of their mean size.", "parts_in_r²SCAN_eV": {"initial_state": 4.06, "screening": -0.64}, "alignment_and_images_included_in_r²SCAN_eV": 1.18, "reference_sites_in_r²SCAN": [{"is_this_atom's": true, "share": 0.75, "neighbours": "3 Si at 1.73 to 1.74 Å", "Bader_charge_e": -2.31, "shift_from_the_mean_eV": 0.1}, {"share": 0.25, "neighbours": "3 Si at 1.73 Å", "Bader_charge_e": -2.31, "shift_from_the_mean_eV": -0.3}]}], "structure_in_r²SCAN": {"shape": "One C lies 0.57 Å from a 4-fold site of Si, with 2 N at 1.35 to 1.36 Å and 1 C at 1.46 Å. One C lies 0.90 Å from a 4-fold site of Si, with 1 N at 1.32 Å, 1 C at 1.46 Å and 1 Si at 2.14 Å. A 3-fold site of N is empty, 2.07 Å from the C and 1.37 Å from the C. Those two atoms are 1.46 Å apart. Of the host's other atoms, these have drawn together: Si–Si from 3.00 to 2.51 Å and N–Si from 3.11 to 1.93 Å. The empty site of N is of kind 1 of 2, which has 3 Si at 1.73 to 1.74 Å in the perfect crystal.", "largest_force_eV_per_Å": 0.03, "triplet_above_the_closed_shell_at_this_structure_and_k_point_eV": 1.73, "nearest_and_most_shifted_atoms": {"columns": "atom, x, y and z (Å from the defect's middle), Bader charge (e), and initial-state shift (eV; C 1s, N 1s and Si 2p) from its own site in the perfect crystal, or for one of the defect's own atoms from its reference", "rows": ["C1 -0.479 0.243 0.966 +1.19 +0.43", "C2 0.489 0.400 -0.119 +0.26 -0.80", "N3 1.438 1.195 0.342 -1.76 +4.06", "N4 -0.240 -0.575 2.010 -1.82 +3.22", "N5 -1.422 1.215 0.802 -1.79 +3.25", "Si6 0.077 0.457 -2.219 +2.94 +1.97", "Si7 2.340 1.926 -1.013 +3.08 +1.30", "Si8 0.201 -3.261 -0.847 +3.05 +1.76", "Si9 -0.133 0.348 3.570 +3.08 +1.54", "N10 1.462 1.414 -2.376 -2.31 +1.24", "Si11 -3.115 0.602 0.659 +3.08 +1.54", "N12 -2.847 -1.092 0.611 -2.31 +1.35", "N13 0.047 -0.610 -3.617 -2.28 +1.50", "N14 -1.389 1.348 -2.203 -2.28 +1.60", "N15 1.026 -2.832 0.587 -2.30 +1.77", "N16 1.034 -2.870 -2.271 -2.31 +1.46", "Si17 0.150 -2.379 2.009 +3.07 +1.83", "Si18 -1.200 3.043 0.626 +3.07 +1.79", "Si19 2.158 1.795 2.051 +3.04 +2.05", "N20 0.031 -5.180 -0.841 -2.34 +2.70"]}, "references": {"C_Si(0)": "One C lies on a 4-fold site of Si, with 4 N at 1.52 to 1.54 Å."}, "primitive_cell_Å": ["0.0000 0.0000 -2.9061", "3.8027 -6.5865 0.0000", "-7.6055 0.0000 0.0000"], "supercell_matrix": [[0, 2, 1], [0, 1, -1], [-4, -1, 0]], "nearest_image_Å": 13.2}, "run_times": ["r²SCAN relaxation in VASP, with core levels and a triplet's single point (168 atoms): 1,045 s on 16 vCPUs (AMD EPYC).", "r²SCAN relaxation of the perfect cell in VASP, with core levels and Bader charges (168 atoms): 447 s on 16 vCPUs (AMD EPYC).", "r²SCAN relaxation in VASP, with core levels, a triplet's single point and Bader charges (168 atoms): 821 s on 16 vCPUs (AMD EPYC).", "r²SCAN single point in VASP, and its Bader charges in critic2, 3 runs (168 atoms): 226 to 328 s each on 16 vCPUs (AMD EPYC).", "r²SCAN single points without a core hole and with each, in VASP, from a semilocal warm-up, 3 runs (168 atoms): 730 to 1,832 s each on 16 vCPUs (AMD EPYC, Intel Xeon).", "HSE06 single point without a core hole, in VASP, from a semilocal warm-up, 2 runs (168 atoms): 684 to 700 s each on 16 vCPUs (AMD EPYC, Intel Xeon).", "HSE06 single point with a core hole, in VASP, from a semilocal warm-up, 3 runs (168 atoms): 750 to 873 s each on 16 vCPUs (AMD EPYC, Intel Xeon).", "PBEsol single points without a core hole and with each, in VASP, from a semilocal warm-up, 2 runs (168 atoms): 309 to 731 s each on 16 vCPUs (AMD EPYC, Intel Xeon).", "PBEsol single point without a core hole, in VASP, from a semilocal warm-up (168 atoms): 168 s on 16 vCPUs (AMD EPYC)."]}